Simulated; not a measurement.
{"formula": "MgCoBO4", "space_group": "Pnma", "property": "point defect", "of": {"defect": "interstitial O"}, "method": {"name": "r²SCAN supercell at one k-point, searched from several starting structures in PBEsol, corrected for its size, and set against HSE06's band edges", "program": "VASP 6.6.1, with our DFT code for the band edges and the permittivity, and pydefect 0.10.1 for the correction"}, "notes": ["Charges from 0 to −2 were calculated, in a supercell of 112 atoms whose images lie 10.3 Å apart. There, at one mean-value k-point, away from Γ, VASP relaxed eleven defect structures with PBEsol, and then, with r²SCAN, the best at each charge that the defect held. A relaxation stops, often at its first step in the second functional, once it is predicted to gain under 4 meV more in the first or 8 meV in the second, and that gain is counted. One that runs out of steps may have up to 50 meV left. The size correction (after Kumagai and Oba) uses a static permittivity of 6.6 to 9.0 by axis.", "Each charge's spin was chosen at a k-point that splits degenerate levels, and in PBEsol unless another came close there, so a higher one may be the true one. Only its likeliest places were calculated, so a lower one may have been missed. Only the nearest neighbours are listed, so longer bonds may be left out. The host's Co may turn high-spin beside a defect, which wasn't sought, so lower states may have been missed.", "The remaining notes are on the crystal's structure and ground state.", "The gap in r²SCAN is typically 20 to 30% too narrow, by our tests."], "caution": "Some of these results are doubtful; see the notes after them.", "values": {"stable_charges": null, "transition_levels": null, "formation_energy_with_fermi_level_at_valence_band_top_eV": null, "formation_energy_with_fermi_level_in_mid_gap_eV": null}, "structure": {"cell": {"a": 9.837, "b": 5.682, "c": 4.319}, "sites": [["Mg", "4c", 0.2264, 0.25, 0.4898], ["Co", "4a", 0, 0, 0], ["B", "4c", 0.414, 0.25, 0.9151], ["O", "4c", 0.0532, 0.25, 0.7426], ["O", "4c", 0.4173, 0.25, 0.2526], ["O", "8d", 0.1501, 0.5398, 0.2782]], "relaxed_in": "r²SCAN", "starting_structure": "a guess, made by putting other elements into another crystal's structure, and relaxing or resizing it with learned potentials"}, "ground_state": {"method": "r²SCAN", "program": "our DFT code", "energy_above_hull_meV_per_atom": 0, "magnetic_order": "none"}, "notes_on_the_results": {"notes": ["The band edges are HSE06's, by our DFT code, 4.4 eV apart. Aligned by the mean electrostatic potential, HSE06's valence-band top lies 1.58 eV below r²SCAN's, and its conduction-band bottom 0.76 eV above r²SCAN's, whose gap is 2.07 eV with the supercell's settings. Unless it is said below, a deep level stays put while those edges move, so its depth changes by that edge's shift.", "The defect's levels aren't settled, since at a charge of −2 a run didn't finish or didn't settle.", "The study goes on without counting those runs of the defect, so none of the numbers below is settled. As the Fermi level rises through the gap, the defect's charge goes from 0 to −2. (0/−2) lies 3.66 eV above the valence-band top and 0.74 eV below the conduction-band bottom. It takes more than one electron at once (negative U), and there the charge −1 lies 0.36 eV higher.", "At a charge of −2, it has 1 B at 1.36 Å and 2 Mg at 1.94 to 2.11 Å. At a charge of 0, it has 1 O at 1.46 Å, and one O atom has moved 0.7 Å away from it.", "Formation energy, not settled: 3.27 eV with the Fermi level in mid-gap (3.27 eV at the valence-band top and 1.79 eV at the conduction-band bottom), under the conditions of growth that favour the defect most, with a chemical potential, counted from the element at 0 K, of −1.10 eV for O, in equilibrium with O₂ gas at 1000 K and 1 bar. Under the conditions that favour it least, it costs 0.38 eV more.", "At a charge of −2 the defect can capture a hole from the valence-band top, which frees 3.31 eV. Its luminescence isn't settled, since its levels aren't, so these numbers are only for information. The atoms then move, by 0.9 amu^½ Å in mass-weighted distance, and give 0.37 eV to phonons, so the emission peaks at 2.94 eV. Of that relaxation, 0.16 eV is the correction for the cell's size, mostly for the ions' polarisation beyond it. The motion and its forces are only those within the cell. By the forces that set off that motion, the phonons' mean energy is 82 meV, and so the Huang–Rhys factor is 4.5. That makes the band 0.41 eV wide at half its height in the cold, and 0.43 eV at 300 K. The two states' parabolas cross 5.9 eV up, which is the classical barrier to capture without light. Any error in HSE06's gap passes into these energies. This capture is at the level (−1/−2), 3.31 eV above the valence-band top and 1.09 eV below the conduction-band bottom. That isn't among the levels above, since the state at a charge of −1 misses being stable by 0.36 eV where it comes nearest. In that state, with one unpaired electron and 86% of the atoms' spin on two Co and one O, it has 1 B at 1.35 Å and 2 Mg at 1.95 to 2.14 Å.", "At a charge of −2 at least one starting structure didn't settle, or rearranged the whole cell, and is left out. No run was made at a positive charge, since the search stops where PBEsol shows no level of the defect's own for more holes, so such a state isn't ruled out. Not every starting structure settled in the search for a distortion that traps a hole at a charge of −2, so a lower state at a charge of −1 may have been missed."], "on_the_method": {"known_error": "This sort of defect wasn't checked systematically, but donors' levels deeper than 0.1 eV were 0.4 eV from measured ones on average, and anion vacancies' 0.6 eV; formation energies were 0.5 eV off for Schottky and Frenkel pairs, nearly all in halides, and a like calculation of neutral oxygen vacancies was 0.8 eV off."}}, "run_times": {"this_property": ["Our DFT code, r²SCAN single point (28 atoms, 40 k-points): 10 s on 4 vCPUs (Intel Xeon).", "Our DFT code, HSE06 single point with band energies (28 atoms, 48 k-points, bands at 2 k-points): 2.0 min on 16 vCPUs (Intel Xeon).", "Our DFT code, r²SCAN single point with band energies (28 atoms, 105 k-points, bands at 4 k-points): 15 s on 4 vCPUs (Intel Xeon).", "Our DFT code, r²SCAN DFPT Γ-point phonons, permittivity and Born charges with their ground state (28 atoms, 60 k-points, further k-points of its own for the field's response): 1.7 min on 16 vCPUs (Intel Xeon).", "pydefect, finite-size charge corrections, 10 runs: 2 to 4 s each on 4 vCPUs (AMD EPYC), summing to 28 s.", "Its runs, timed or not, include those on the perfect crystal, and any on an element, but not those behind its hull of competing phases."]}}